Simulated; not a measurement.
{"formula": "Yb2Fe17", "space_group": "P6_3/mmc", "property": "Bader charges", "method": {"name": "r²SCAN, with Bader's analysis of the density", "program": "our DFT code", "known_error": "In our tests on over 100 crystals, our DFT code's and VASP's mean charges of an element differed by 0.01 e in the median, and by about 0.3 e at most, in perchlorates, where our DFT code's match a calculation with all the electrons."}, "notes": ["Sites are numbered by element in the order of the structure's list, and are given only where an element's atoms differ by 0.05 e or more.", "A Bader charge is not an oxidation state: in a salt it's usually smaller, and in an alloy it also counts how the atoms share the space.", "Our own script averages the atoms' charges, and gives any maximum of the density on a bond between two like atoms of a non-metal or metalloid to those atoms.", "Electrons between the atoms, as in an electride, count as an atom's unless the density has a maximum there.", "The values leave out spin–orbit coupling.", "The remaining notes are on the crystal's structure and ground state.", "r²SCAN binds trivalent Yb too weakly, by about 0.6 eV for each Yb atom beyond its usual error, and divalent YbCl₂ by 0.4, in our tests against measurement. It also puts Yb's filled 4f levels too high, which narrows the gap of a compound of divalent Yb or closes it. r²SCAN puts the magnetic metals Cr, Fe and Co too low in energy beside many of their compounds, so one that has been made can seem unstable, most of all where that element is among its competing phases.", "r²SCAN can give a metal moments that are too large, or that the real one lacks, and can choose the wrong order."], "structure": {"cell": {"a": 8.503, "c": 8.32}, "sites": [["Yb", "2b", 0, 0, 0.25], ["Yb", "2c", "1/3", "2/3", 0.25], ["Fe", "4f", "1/3", "2/3", 0.605], ["Fe", "6g", 0.5, 0, 0], ["Fe", "12j", 0.3749, 0.046, 0.25], ["Fe", "12k", 0.1659, 0.3318, 0.0217]], "relaxed_in": "r²SCAN", "starting_structure": "a calculated one from the Materials Project"}, "values": {"mean_charges_e": {"Yb": 1.42, "Fe": -0.17}, "charges_of_unlike_sites_e": {"Fe1": 0.09, "Fe2": -0.25, "Fe3": -0.15, "Fe4": -0.23}, "mean_basin_volumes_Å3": {"Yb": 15.0, "Fe": 13.6}}, "ground_state": {"method": "r²SCAN", "program": "our DFT code", "energy_above_hull_meV_per_atom": 58, "magnetic_order": "ferromagnetic"}, "run_times": {"this_property": ["Our DFT code, r²SCAN single point with Bader charges (38 atoms, 6×6×6 k-mesh, spin-polarised): 16 min on 16 vCPUs (Intel Xeon)."]}}